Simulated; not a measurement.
{"formula": "BaFe2P2", "space_group": "I4/mmm", "property": "orbital make-up of the electronic states", "method": {"name": "r²SCAN, with Löwdin's projections of the states", "program": "our DFT code", "known_error": "In our tests on 61 crystals, our DFT code and VASP agreed within 0.05 eV on a centre and 1 point on a share nine times in ten, but another choice of orbitals often changes a share by 10 to 60% of itself, and typically moves a centre by 0.1 eV, or by 0.3 for an early metal's d and 0.7 for a metal's p."}, "notes": ["Our DFT code projects the states on free atoms' orbitals, made orthogonal by Löwdin's method, and our own script averages over energy, so counts and shares are approximate.", "A shell's centre is the mean energy of the middle 80% of its filled states, over all its element's atoms, and its marks are the means around their 10% and 90% points. Its count includes its share of the bonds, so a formally empty shell has one too.", "Energies are from the Fermi level, and states are counted down to −12 eV, or −17 for Ba 5p and P 3p. A shell may have gaps between its marks, so its centre is a mean and needn't be a level. Weight in a distant band can pull a mark far out, and the centre too.", "Densities of states are of both spins, and are converged to about 5%, except beside narrow peaks and in dips. Those at the Fermi level are averaged over about 0.1 eV, so beside a steep edge they take in its tail.", "The rest of the states lies in shells that aren't named, such as most elements' outer s, or in no orbital, as between the atoms. Most metals' empty p shells aren't projected on, so their neighbours' counts and shares take in part of that weight.", "The empty d shell of Ba is projected on for the shares, and not for the counts.", "The d shell of Ba is wide enough to take in part of the neighbours' states, so its weight at the Fermi level can be too high.", "These states are calculated without spin–orbit coupling, which would split Ba 5p.", "The remaining notes are on the crystal's structure and ground state.", "In square sheets of Fe in tetrahedra, r²SCAN gives moments that are too large, and often a gap. Real crystals with such sheets are mostly metals, with smaller moments or, as in FeSe and LiFeAs, no magnetic order.", "r²SCAN can give a metal moments that are too large, or that the real one lacks, and can choose the wrong order."], "caution": "The crystal's structure or ground state is in some doubt; see the notes after the results.", "values": {"filled_shells": {"Ba 5p": {"electrons_per_atom": 6.0, "centre_eV": -13.93, "lower_mark_eV": -14.4, "upper_mark_eV": -12.9}, "Fe 3d": {"electrons_per_atom": 6.8, "centre_eV": -2.78, "lower_mark_eV": -4.8, "upper_mark_eV": -0.7}, "P 3p": {"electrons_per_atom": 4.3, "centre_eV": -3.66, "lower_mark_eV": -5.5, "upper_mark_eV": -1.2}}, "states_at_the_fermi_level_per_eV_per_atom": 0.13, "mean_states_per_eV_per_atom_in_ranges_from_the_fermi_level": {"−1.5 to 0 eV": 0.7, "−0.3 to 0 eV": 0.15, "0 to 0.3 eV": 0.21, "0 to 1.5 eV": 0.66}, "shares_at_the_fermi_level_percent": {"Fe 3d": 55, "Ba 5d": 20, "P 3p": 13, "the rest": 11}, "states_at_the_fermi_level_per_eV_per_atom_of_its_element": {"Ba 5d": 0.13, "Fe 3d": 0.18, "P 3p": 0.043}}, "structure": {"cell": {"a": 3.899, "c": 12.69}, "sites": [["Ba", "2a", 0, 0, 0], ["Fe", "4d", 0, 0.5, 0.25], ["P", "4e", 0, 0, 0.3472]], "relaxed_in": "r²SCAN", "starting_structure": "a measured one from the Crystallography Open Database"}, "ground_state": {"method": "r²SCAN", "program": "our DFT code", "energy_above_hull_meV_per_atom": 0, "magnetic_order": "antiferromagnetic"}, "notes_on_the_results": {"notes": ["Within 1.5 eV of the Fermi level the density of states, per eV and atom and averaged over about 0.1 eV, is highest (1.17) at +1.20 eV. Within 1.5 eV of the Fermi level it is lowest (0.12) at −0.10 eV.", "The remaining notes are on the crystal's structure and ground state.", "Its volume ends 5% larger than in the measured structure from which it began, which is beyond the usual error.", "In its magnetic order, a distortion strains the crystal by up to 1.8%, which is averaged out in the structure that is given."]}, "run_times": {"this_property": ["Our DFT code, r²SCAN single point with density of states, 2 runs (10 atoms, 7×7×7 k-mesh, 2,028-point k-mesh for the density of states, spin-polarised): 83 s each on 16 vCPUs (AMD EPYC).", "Of these, the runs added for the analysis of the shells used 22 vCPU-minutes.", "Of these, the runs added for the analysis of the Fermi level used 22 vCPU-minutes."]}}